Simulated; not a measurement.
{"formula": "La5Ru2Sn", "space_group": "I4/mcm", "property": "plasma frequency and Fermi velocity", "method": {"name": "r²SCAN", "program": "The DFT code and BoltzTraP2 26.3.1", "known_error": "In our tests on 28 metals, its plasma frequencies missed the measured ones by 13% in the median and were mostly too high, most of all in the magnets Fe and FeSn, at 1.7 and 2.6 times the measured."}, "notes": ["BoltzTraP2 interpolated the bands from 2223 irreducible k-points. The sums over the Fermi surface are at 300 K, without spin–orbit coupling. The plasma frequency is Drude's, unscreened. All electrons are taken to have one mean free path λ, which isn't calculated. Correlations that make electrons heavier are left out."], "structure": {"cell": {"a": 8.04, "c": 14.301}, "sites": [["La", "4c", 0, 0, 0], ["La", "16l", 0.162, 0.662, 0.1305], ["Ru", "8h", 0.3509, 0.8509, 0], ["Sn", "4a", 0, 0, 0.25]], "relaxed_in": "r²SCAN", "starting_structure": "a calculated one from the Alexandria database"}, "values": {"plasma_frequency_eV": 2.29, "rms_fermi_velocity_1e5_m_per_s": 2.32, "resistivity_times_mean_free_path_1e-16_ohm_m2": 23.6, "lowest_plasma_frequency_eV": 2.05, "highest_plasma_frequency_eV": 2.4, "resistivity_times_mean_free_path_along_best_axis_1e-16_ohm_m2": 21.9, "resistivity_times_mean_free_path_along_worst_axis_1e-16_ohm_m2": 28.0}, "ground_state": {"method": "r²SCAN", "program": "dft", "energy_above_hull_meV_per_atom": 30, "magnetic_order": "none"}, "notes_on_the_results": {"notes": ["The plasma frequency is 2.40 eV in the ab plane and 2.05 along c, with a root mean square of 2.29. On their own k-mesh, these sums have 1.07 states per eV and atom at the Fermi level.", "The resistivity times λ is 21.9 × 10⁻¹⁶ Ω m² in the ab plane and 28.0 along c, with a harmonic mean of 23.6."]}, "run_times": {"this_property": ["r²SCAN single point with band energies, 13 runs (16 atoms, 5×5×5 k-mesh): from 12 s (bands at 27 k-points) to 94 s (bands at 741 k-points) on 16 vCPUs (AMD EPYC), summing to 12 min.", "BoltzTraP2, band interpolation and Boltzmann transport, 6 runs (16 atoms, 9 bands): from 3 s (27 irreducible k-points) to 43 s (2,223 irreducible k-points) on 4 vCPUs (AMD EPYC), summing to 66 s.", "Together these used 3.3 vCPU-hours."]}}